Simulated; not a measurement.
{"formula": "BaHgGeSe4", "space_group": "Ama2", "property": "band gap", "method": {"name": "HSE06, without phonons or spin–orbit coupling, but for the values that name the coupling", "program": "dft", "known_error": "In our tests on 150 semiconductors to which it gave 1 to 4 eV, HSE06 missed the measured gap by 0.3 eV on average, and was up to about 1 eV too narrow in ionic ones."}, "notes": ["The change that spin–orbit coupling makes to the gap is from HSE06 made self-consistent with it.", "Coordinates of k are in the reciprocal axes of the conventional cell."], "values": {"band_gap_eV": 2.12, "gap_type": "direct", "valence_top_at": "zone-boundary point k = (0, 1, 0)", "conduction_bottom_at": "zone-boundary point k = (0, 1, 0)", "least_direct_gap_eV": 2.12, "band_gap_with_spin_orbit_eV": 2.09, "least_direct_gap_with_spin_orbit_eV": 2.09}, "measured": ["The measured optical gap is 2.49 eV, at an unstated temperature, taken here to be of the form with space group Ama2 (quoted by Wang et al., Inorganic Chemistry Frontiers, 2023).", "A measured optical gap includes the effect of vibrations, which usually narrow it, by as much as 1 eV in the widest gaps. The exciton's binding lowers it too, and only some calculations include that. It can lie above a calculated one where the gap is indirect or forbidden, or where it is read from a Tauc plot, which depends on the kind of transition that is assumed.", "Measured: band gap 2.49 eV (orthorhombic)."], "structure": {"cell": {"a": 11.247, "b": 11.048, "c": 6.732}, "sites": [["Ba", "4a", 0, 0, 0], ["Hg", "4b", 0.25, 0.1703, 0.4333], ["Ge", "4b", 0.25, 0.2837, 0.9789], ["Se", "4b", 0.25, 0.0985, 0.7939], ["Se", "4b", 0.25, 0.4383, 0.745], ["Se", "8c", 0.0826, 0.2721, 0.1927]], "relaxed_in": "r²SCAN+rVV10", "starting_structure": "a measured one from the Crystallography Open Database"}, "ground_state": {"method": "r²SCAN+rVV10", "program": "dft", "energy_above_hull_meV_per_atom": 0, "band_gap_eV": 1.55, "band_gap_with_spin_orbit_eV": 1.52, "magnetic_order": "none"}, "run_times": {"this_property": ["HSE06 single point with band energies (14 atoms, 24 k-points, bands at 3 k-points): 41 s on 16 vCPUs (AMD EPYC).", "HSE06 single point (14 atoms, 16 k-points): 33 s on 16 vCPUs (AMD EPYC).", "HSE06+SOC single point (14 atoms, 16 k-points): 1.9 min on 32 vCPUs (AMD EPYC).", "Together these used 79 vCPU-minutes."]}}